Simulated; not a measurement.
{"formula": "CmS2Br2", "space_group": "C2/m", "property": "refractive index and optical absorption", "method": {"name": "r²SCAN+rVV10 by independent particles, moved to HSE06's gap, without excitons, local fields, phonons or spin–orbit coupling", "program": "dft", "known_error": "We have no test on magnets, and in our tests on 54 other crystals with direct gaps over 1.2 eV, it missed the refractive index measured below the gap by 3% on average."}, "notes": ["In a magnet one shift for all transitions is crude, and those within an ion's own shell, which colour many such crystals, are missing. Local fields would lower the index and the absorption most for light polarised perpendicular to its layers. In our tests on four layered semiconductors, that index less the one within the layers was 0.2 to 0.6 too high, so a large birefringence may be half the real one, and a small one many times too small or of the wrong sign. If p, d or f levels of Cm form a band edge, spin–orbit coupling mixes them, which can brighten a weak or forbidden transition, though not one that parity forbids, and can shrink the spread between polarisations. r²SCAN+rVV10 misplaces the f levels of Cm, so the transitions from or to them are unreliable.", "The onsets share the error of HSE06's gap. We have no test on such magnets, and in our tests on four magnetic dioxides of actinides HSE06 missed the measured gap by 0.3 eV on average.", "Coordinates of k are in the reciprocal axes of the conventional cell.", "The remaining notes are on the crystal's structure and ground state.", "Nearly all the compounds of Cm from which the hull is built are copies of like elements' compounds, so a missing competing phase is likelier than usual.", "The gap in r²SCAN+rVV10 is typically 20 to 30% too narrow, by our tests.", "r²SCAN+rVV10 can choose the wrong magnetic order, or give one to a crystal that really has none."], "caution": "The crystal's structure or ground state is in some doubt; see the notes after the results.", "structure": {"cell": {"a": 7.384, "b": 13.723, "c": 7.176, "beta": 109.53}, "sites": [["Cm", "4g", 0, 0.1683, 0], ["S", "4i", 0.0943, 0, 0.2569], ["S", "4i", 0.2496, 0, 0.0778], ["Br", "8j", 0.2845, 0.2871, 0.2638]], "relaxed_in": "r²SCAN+rVV10", "starting_structure": "a guess, made by putting other elements into another crystal's structure, with its cell estimated from like compounds, by learned potentials and a fit to DFT's volumes"}, "values": {"refractive_index_at_long_wavelengths": 2.04, "electronic_permittivity": 4.18, "refractive_index_at_589_nm": 2.18, "refractive_index_at_589_nm_by_polarisation": {"along b": 2.09, "at 27° from c": 2.16, "at 46° from a": 2.29}, "birefringence_at_long_wavelengths": 0.16, "birefringence_at_589_nm": 0.203, "abbe_number": null, "onset_of_direct_absorption_at_1_per_μm_eV": 2.29, "onset_above_band_gap_eV": 0.02, "onset_of_direct_absorption_at_10_per_μm_eV": 3.3, "direct_absorption_at_589_nm_per_μm": 0, "efficiency_of_an_ideal_solar_cell_0.5_μm_thick_by_direct_absorption_percent": 9.9}, "ground_state": {"method": "r²SCAN+rVV10", "program": "dft", "energy_above_hull_meV_per_atom": 98, "magnetic_order": "antiferromagnetic"}, "notes_on_the_results": {"notes": ["Every transition is moved up by 0.72 eV, which makes the least direct gap 2.28 eV, as in HSE06. That is also its band gap, to within 0.02 eV.", "The transition across r²SCAN+rVV10's least direct gap, at the zone-boundary point k = (0, 1, 0.5), is weak: its Kane energy 2|p|²/m is 0.02 eV, as a mean over polarisations. No transition at that point up to 3.0 eV higher has a mean Kane energy of 1 eV.", "Some polarisation reaches 1 per μm at 2.28 eV, and each has done so by 3.03 eV. But they don't all reach it at once until 3.23 eV.", "Up to 9 eV, the mean ε₂, smoothed by 0.1 eV, has peaks of 0.33 at 2.4 eV, 3.2 at 3.5 eV, 1.8 at 4.5 eV and 4.5 at 7.3 eV.", "The mean index rises by 0.0691 from 656 to 486 nm, for an Abbe number of 17.1, which doesn't count, since the crystal absorbs at or near those wavelengths.", "Sunlight (AM1.5G) offers 9.5 mA/cm² above the band gap of 2.27 eV, of which a film 500 nm thick on a mirror, with no reflection at its front, absorbs 5.5. With only the radiative loss of a perfect absorber with that gap, a film's efficiency would be 9.9%.", "The remaining notes are on the crystal's structure and ground state.", "The crystal's relaxation moved far from the starting structure.", "Another structure of this formula, one built by analogy with a form of GdS₂Br₂, in space group P-1, lies 17 meV per atom below the crystal."]}, "run_times": {"this_property": ["HSE06 single point with band energies (10 atoms, 3×3×3 k-mesh, bands at 8 k-points, spin-polarised): 6.5 min on 16 vCPUs (Intel Xeon).", "r²SCAN+rVV10 single point with independent-particle optics, 2 runs (10 atoms, 120 k-points, spin-polarised): 47 s (1 k-point for the optics, 45 empty bands) and 4.3 min (83 empty bands, k·p interpolation between the k-points) on 16 vCPUs (AMD EPYC).", "Together these used 3.1 vCPU-hours."]}}